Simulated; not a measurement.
{"formula": "PdPtCu6", "space_group": "P4/mmm", "property": "optical response and colour of a metal", "method": {"name": "r²SCAN", "program": "dft", "known_error": "In our tests on 21 metals, its reflectance near 633 nm missed the measured one by 4 percentage points in the median, but by 19 to 28 in copper, TiN and AuAl₂, and in an earlier test by 38 in VN."}, "notes": ["The spectrum is that of independent particles, without local fields or spin–orbit coupling. The free electrons' damping isn't calculated, but taken as 0.1 eV. The transitions between bands are smeared by 0.1 eV, and their lifetimes, which would smooth peaks and dips, are left out.", "A reflectance is a flat surface's at normal incidence, and the colour is that of its mirror reflection in daylight. They and ε are means over polarisations. The film is free-standing and has that mean ε, and the sunlight is AM1.5G. The sphere is far smaller than the wavelength, and a value for a range is a mean over photon energy.", "r²SCAN puts the filled d bands of Cu too high, so any transitions from them begin too low, in a true metal by some tenths of an eV.", "The lowest plasmon is taken as the first energy at which ε₁ rises through zero with an ε₂ under 2, or under 5 if that zero is sharp."], "values": {"unscreened_plasma_energy_of_free_electrons_eV": 6.7, "polarisation_of_plasmon_and_onset": "none, as they are those of the mean ε", "lowest_plasmon_eV": null, "interband_onset_eV": null, "reflectance_percent": {"450 nm": 56, "550 nm": 62, "633 nm": 67, "650 nm": 67}, "permittivity_at_633_nm": {"ε1": -11, "ε2": 18}, "interband_ε2": {"0.5 eV": 14, "0.75 eV": 12, "1 eV": 22, "1.25 eV": 27, "1.5 eV": 25, "2 eV": 16, "3 eV": 10, "5 eV": 4.8}, "plasmonic_quality_−ε1/ε2_at_633_nm": 0.63, "colour_CIELAB": {"L*": 83, "a*": 2, "b*": 5, "C*": 6}, "sunlight_absorbed_by_an_opaque_piece_percent": 32, "daylight_through_a_10_nm_film_percent": 27, "width_of_hyperbolic_range_eV": 0.0, "absorption_of_a_small_sphere_in_water_um2_per_um3": {"400 to 700 nm": 19, "700 to 1350 nm": 4.7}, "mean_interband_ε2_from_800_to_2500_nm": 20}, "structure": {"cell": {"a": 3.677, "c": 7.363}, "sites": [["Pd", "1a", 0, 0, 0], ["Pt", "1b", 0, 0, 0.5], ["Cu", "1c", 0.5, 0.5, 0], ["Cu", "1d", 0.5, 0.5, 0.5], ["Cu", "4i", 0, 0.5, 0.2496]], "relaxed_in": "r²SCAN", "starting_structure": "a calculated one from the Alexandria database"}, "ground_state": {"method": "r²SCAN", "program": "dft", "energy_above_hull_meV_per_atom": 3, "magnetic_order": "none"}, "notes_on_the_results": {"notes": ["The mean ε₁ first rises through zero at 5.16 eV, but with an ε₂ of 5.3 that is too damped to count as a plasmon. The mean ε has no plasmon up to 24 eV.", "Up to 8 eV, the mean ε₂ of the transitions between bands has a local peak of 28 at 1.2 eV. It is already over 1 at 0.3 eV, the lowest energy that is looked at, so no onset is given.", "Between 0.5 and 5 eV, a small sphere of it in water absorbs with its most prominent peak at 4.77 eV, where its cross-section for each volume is 85 μm² per μm³ and ε is −1.3 + 5.0i. The sphere's plasmon needs ε₁ near −3.5 and a small ε₂.", "From 5.12 eV to 5.23 eV, ε₁ is negative for one polarisation and positive for another, and that is the widest of several such stretches. But to count as hyperbolic it has to be larger in size than ε₂ in both, and no such range is 0.05 eV wide. Within that stretch it comes nearest at 5.16 eV, where ε is 0.09 + 5.3i across c and −0.18 + 5.5i along c."]}, "run_times": {"this_property": ["r²SCAN single point with independent-particle optics (8 atoms, 576 k-points, 119 bands, k·p interpolation between the k-points): 90 s on 4 vCPUs (AMD EPYC)."]}}